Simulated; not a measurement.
{"formula": "MgCdO2", "space_group": "R-3m", "property": "shifts of the vibrations at Γ with pressure", "method": {"name": "harmonic modes at Γ, from force constants by perturbation theory in r²SCAN, in cells with 2% less and more volume, with the shape and atoms relaxed", "program": "The DFT code, with our own scripts for the modes and their slopes", "known_error": "In our tests on 14 insulators without moments, half of 62 measured slopes, all under 10 cm⁻¹ per GPa, were met within 0.4, and nine in ten within 1.1."}, "notes": ["A Grüneisen parameter is −d ln ν/d ln V, and a slope is that times the frequency over the bulk modulus, both at zero pressure and 0 K.", "In our tests, two codes' Grüneisen parameters differed by up to 0.15 for lines above 170 cm⁻¹, and mostly by up to 0.4 for those from 90 to 150, and none under 90 was compared. For a line near 90 cm⁻¹ that pressure softens fast, they were −5.9 and −4.4.", "Polar modes are taken at their transverse frequencies.", "The remaining notes are on the crystal's structure and ground state.", "The gap of an oxide of Zn, Cd, In or tetravalent Sn in r²SCAN is often half the real one."], "values": {"highest_mode_slope_cm-1_per_GPa": 4.4, "highest_mode_gruneisen_parameter": 1.3, "least_gruneisen_parameter_of_modes_from_50_cm-1": 1.3, "modes": [{"frequency_cm-1": 161, "symmetry": "Eu", "allowed_in": "infrared", "gruneisen_parameter": 2.0, "slope_cm-1_per_GPa": 2.1, "kinetic_energy_and_motion": "Mg 44%, Cd 32%, O 23%"}, {"frequency_cm-1": 286, "symmetry": "Eg", "allowed_in": "Raman", "gruneisen_parameter": 2.57, "slope_cm-1_per_GPa": 4.8, "kinetic_energy_and_motion": "O 100%"}, {"frequency_cm-1": 300, "symmetry": "A2u", "allowed_in": "infrared", "gruneisen_parameter": 2.36, "slope_cm-1_per_GPa": 4.6, "kinetic_energy_and_motion": "O 73%, Cd 26%"}, {"frequency_cm-1": 318, "symmetry": "Eu", "allowed_in": "infrared", "gruneisen_parameter": 3.04, "slope_cm-1_per_GPa": 6.3, "kinetic_energy_and_motion": "O 58%, Mg 41%; stretches Mg–O"}, {"frequency_cm-1": 394, "symmetry": "A2u", "allowed_in": "infrared", "gruneisen_parameter": 1.46, "slope_cm-1_per_GPa": 3.7, "kinetic_energy_and_motion": "Mg 84%; stretches Mg–O"}, {"frequency_cm-1": 517, "symmetry": "A1g", "allowed_in": "Raman", "gruneisen_parameter": 1.3, "slope_cm-1_per_GPa": 4.4, "kinetic_energy_and_motion": "O 100%"}], "bulk_modulus_GPa": 154, "percent_change_of_axes_for_1_percent_of_volume": {"a": 0.36, "c": 0.29}}, "structure": {"cell": {"a": 3.139, "c": 15.717}, "sites": [["Mg", "3a", 0, 0, 0], ["Cd", "3b", 0, 0, 0.5], ["O", "6c", 0, 0, 0.2604]], "relaxed_in": "r²SCAN", "starting_structure": "a calculated one from the Open Quantum Materials Database"}, "ground_state": {"method": "r²SCAN", "program": "dft", "energy_above_hull_meV_per_atom": 59, "magnetic_order": "none"}, "notes_on_the_results": {"notes": ["A separate calculation of its harmonic spectrum, by frozen waves, found no imaginary mode at its own wavevectors."]}, "run_times": {"this_property": ["r²SCAN relaxation in a fixed cell, 5 runs (4 atoms, 864 k-points): from 5 s (1 step) to 8 s (3 steps) on 4 vCPUs (AMD EPYC), summing to 32 s.", "r²SCAN DFPT Γ-point phonons with their ground state, 3 runs (4 atoms, 432 k-points): 15 to 16 s each on 4 vCPUs (AMD EPYC), summing to 46 s.", "Together these used 5.2 vCPU-minutes."]}}